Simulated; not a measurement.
{"formula": "LaPdSbO6", "space_group": "P312", "property": "second-order optical susceptibility", "method": {"name": "r²SCAN perturbation theory to third order, for the electrons at low frequency with the ions held", "program": "The DFT code, with our own scripts for the figures over directions", "known_error": "In our tests on 17 crystals with gaps over 1.5 eV in r²SCAN, a main entry was typically 15% from the one measured with infrared light and at worst 3 times it, in NaNO₂, and small entries were far rougher."}, "notes": ["The response has local fields but no excitons, and keeps r²SCAN's own gap, which is about 2.3 eV on its k-mesh, though a mesh can miss the band edges.", "d is half of χ⁽²⁾, in Voigt's notation with x along a and z along c. Symmetry, and Kleinman's at low frequency, gives the entries that aren't listed, and all change sign in the inverted crystal.", "A powder's d is Kurtz and Perry's root mean square over orientations, which ignores phase matching. The largest d is a size, without its sign.", "A direction in square brackets is a lattice vector's.", "The values leave out spin–orbit coupling.", "The remaining notes are on the crystal's structure and ground state.", "In our tests on compounds of Rh, Ir, Pd, Pt or Au with oxygen or a halogen, the gap in r²SCAN was typically 30 to 50% narrower than HSE06's, which may itself be too wide."], "values": {"powder_d_pm_per_V": 7.72, "largest_d_with_pump_and_harmonic_polarised_alike_pm_per_V": 11.2, "light_polarised_for_that_d": "along [1 −1 0]", "d_pm_per_V": {"d22": 11.2}, "refractive_indices_for_light_polarised": {"across c": 2.313, "along c": 2.044}, "miller_ratio_pm_per_V": 0.125}, "structure": {"cell": {"a": 5.232, "c": 5.237}, "sites": [["La", "1a", 0, 0, 0], ["Pd", "1d", "1/3", "2/3", 0.5], ["Sb", "1f", "2/3", "1/3", 0.5], ["O", "6l", 0.3673, 0.0014, 0.7107]], "relaxed_in": "r²SCAN", "starting_structure": "a calculated one, made by putting other elements into a structure from the Materials Project or the Crystallography Open Database and relaxing it with the learned potential PET-OMat"}, "ground_state": {"method": "r²SCAN", "program": "dft", "energy_above_hull_meV_per_atom": 0, "magnetic_order": "none"}, "notes_on_the_results": {"notes": ["Miller's ratio is the powder's d over the cube of the mean linear susceptibility. The run bounds its own numerical error at 0.02 pm/V in an entry of d."]}, "run_times": {"this_property": ["r²SCAN DFPT Raman tensors and χ⁽²⁾ with their ground state (9 atoms, 5×5×5 k-mesh, further k-points of its own for the field's response): 17 s on 16 vCPUs (AMD EPYC)."]}}